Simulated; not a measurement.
{"formula": "Sc3Ni2Zn3", "space_group": "P-62m", "property": "Bader charges", "method": {"name": "r²SCAN, with Bader's analysis of the density", "program": "our DFT code", "known_error": "In our tests on over 100 crystals, our DFT code's and VASP's mean charges of an element differed by 0.01 e in the median, and by about 0.3 e at most, in perchlorates, where our DFT code's match a calculation with all the electrons."}, "notes": ["A Bader charge is not an oxidation state: in a salt it's usually smaller, and in an alloy it also counts how the atoms share the space.", "Our own script averages the atoms' charges, and gives any maximum of the density on a bond between two like atoms of a non-metal or metalloid to those atoms.", "Electrons between the atoms, as in an electride, count as an atom's unless the density has a maximum there."], "values": {"mean_charges_e": {"Sc": 1.51, "Ni": -1.35, "Zn": -0.6}, "mean_basin_volumes_Å3": {"Sc": 11.2, "Ni": 19.1, "Zn": 20.0}}, "structure": {"cell": {"a": 6.737, "c": 3.35}, "sites": [["Sc", "3f", 0.4157, 0, 0], ["Ni", "2d", "1/3", "2/3", 0.5], ["Zn", "3g", 0.7686, 0, 0.5]], "relaxed_in": "r²SCAN", "starting_structure": "a calculated one from the Alexandria database"}, "ground_state": {"method": "r²SCAN", "program": "our DFT code", "energy_above_hull_meV_per_atom": 45, "magnetic_order": "none"}, "run_times": {"this_property": ["Our DFT code, r²SCAN single point with Bader charges (8 atoms, 960 k-points): 39 s on 4 vCPUs (AMD EPYC)."]}}